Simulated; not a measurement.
{"formula": "Mg6PdPt5", "space_group": "Cmmm", "property": "plasma frequency and Fermi velocity", "method": {"name": "r²SCAN", "program": "The DFT code and BoltzTraP2 26.3.1", "known_error": "In our tests on 28 metals, its plasma frequencies missed the measured ones by 13% in the median and were mostly too high, most of all in the magnets Fe and FeSn, at 1.7 and 2.6 times the measured."}, "notes": ["BoltzTraP2 interpolated the bands from 484 irreducible k-points. The sums over the Fermi surface are at 300 K, without spin–orbit coupling. The plasma frequency is Drude's, unscreened. All electrons are taken to have one mean free path λ, which isn't calculated. Correlations that make electrons heavier are left out."], "structure": {"cell": {"a": 4.231, "b": 12.692, "c": 6.917}, "sites": [["Mg", "4k", 0, 0, 0.2504], ["Mg", "8n", 0, 0.3328, 0.2506], ["Pd", "2b", 0.5, 0, 0], ["Pt", "2c", 0.5, 0, 0.5], ["Pt", "4i", 0, 0.1666, 0], ["Pt", "4j", 0, 0.1665, 0.5]], "relaxed_in": "r²SCAN", "starting_structure": "a calculated one from the Alexandria database"}, "values": {"plasma_frequency_eV": 6.58, "rms_fermi_velocity_1e5_m_per_s": 11.4, "resistivity_times_mean_free_path_1e-16_ohm_m2": 13.3, "lowest_plasma_frequency_eV": 6.05, "highest_plasma_frequency_eV": 7.48, "resistivity_times_mean_free_path_along_best_axis_1e-16_ohm_m2": 10.1, "resistivity_times_mean_free_path_along_worst_axis_1e-16_ohm_m2": 15.9}, "ground_state": {"method": "r²SCAN", "program": "dft", "energy_above_hull_meV_per_atom": 1, "magnetic_order": "none"}, "notes_on_the_results": {"notes": ["The plasma frequency is 7.48 eV along c, 6.11 along b and 6.05 along a, with a root mean square of 6.58. On their own k-mesh, these sums have 0.20 states per eV and atom at the Fermi level.", "The resistivity times λ is 10.1 × 10⁻¹⁶ Ω m² along c, 15.8 along a and 15.9 along b, with a harmonic mean of 13.3."]}, "run_times": {"this_property": ["r²SCAN single point with band energies, 5 runs (12 atoms, 216 k-points): from 9 s (bands at 83 k-points) to 23 s (bands at 320 k-points) on 16 vCPUs (AMD EPYC), summing to 76 s.", "BoltzTraP2, band interpolation and Boltzmann transport, 3 runs (12 atoms, 7 bands): from 13 s (484 irreducible k-points) to 16 s (83 irreducible k-points) on 4 vCPUs (AMD EPYC), summing to 43 s.", "Together these used 23 vCPU-minutes."]}}